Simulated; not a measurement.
{"formula": "SrCa3Se4", "space_group": "P4/mmm", "property": "phonon spectrum", "method": {"name": "harmonic phonons by finite displacements in r²SCAN+rVV10", "program": "The DFT code for the forces and phonopy 4.13 for the interpolation, with our own scripts for the force constants and sums", "known_error": "In our tests of r²SCAN on insulators without moments, the highest optical frequency at Γ, without any longitudinal shift, was typically 1.3% from the measured one (91 crystals) and the entropy at 298 K 1.2% (62), with nine in ten within about 6 and 4%, but one soft polar mode was 30% too low."}, "notes": ["The force constants are from frozen waves at 8 distinct wavevectors, on a superlattice that is at least 12 Å across.", "The LO–TO splitting is from Born charges and ε∞ found by perturbation theory with r²SCAN.", "The optical frequencies at Γ are without the shift of the longitudinal modes.", "The sums over the modes are given whether or not the crystal survives to each temperature, and leave out anharmonicity and thermal expansion.", "An instability between the calculated wavevectors could be missed, as could a weak one to a uniform strain.", "The Debye temperature is that of a Debye spectrum with the same mean frequency, and can lie far from the usual one, which rests on the sound waves.", "The dispersion's lines are in the reciprocal axes of the conventional cell, and run from Γ up to the wave that doubles the primitive cell. A point with * is interpolated, which is least sure for the lowest branches, and can make a real mode imaginary. At ζ = 0 the longitudinal modes have their shift for that direction.", "The remaining notes are on the crystal's structure and ground state.", "The gap in r²SCAN+rVV10 is typically 20 to 30% too narrow, by our tests."], "caution": "The crystal's structure or ground state is in some doubt; see the notes after the results.", "structure": {"cell": {"a": 4.247, "c": 11.979}, "sites": [["Sr", "1a", 0, 0, 0], ["Ca", "1b", 0, 0, 0.5], ["Ca", "2h", 0.5, 0.5, 0.2536], ["Se", "1c", 0.5, 0.5, 0], ["Se", "1d", 0.5, 0.5, 0.5], ["Se", "2g", 0, 0, 0.256]], "relaxed_in": "r²SCAN+rVV10", "starting_structure": "a calculated one from the Open Quantum Materials Database"}, "values": {"has_imaginary_modes": false, "highest_frequency_cm-1": 264, "optical_frequencies_at_gamma_cm-1": [57, 57, 64, 64, 83, 83, 118, 122, 139, 161, 166, 166, 169, 169, 171, 171, 183, 183, 186, 213, 220], "highest_longitudinal_frequency_at_gamma_cm-1": 264, "frequencies_at_zone_boundary_cm-1": {"Z": [33, 33, 35, 35, 71, 73, 73, 75, 81, 81, 134, 149, 165, 166, 166, 168, 168, 171, 171, 183, 183, 197, 227, 260], "M": [75, 78, 78, 83, 102, 102, 112, 112, 122, 125, 125, 147, 148, 171, 171, 176, 176, 176, 178, 180, 180, 193, 193, 205], "X": [82, 93, 109, 110, 111, 113, 129, 129, 136, 139, 140, 142, 142, 144, 150, 151, 152, 169, 181, 191, 192, 219, 239, 246], "A": [83, 83, 95, 95, 95, 98, 108, 116, 116, 116, 124, 124, 162, 171, 171, 172, 175, 175, 180, 180, 185, 193, 193, 207], "R": [92, 97, 106, 110, 111, 113, 116, 129, 138, 140, 142, 142, 144, 144, 151, 155, 160, 162, 167, 184, 208, 225, 234, 245]}, "dispersion_cm-1": {"(ζ, 0, 0)": {"ζ = 0": [0, 0, 0, 57, 57, 64, 64, 83, 83, 118, 122, 139, 161, 166, 169, 169, 171, 171, 180, 183, 186, 213, 220, 250], "ζ = 1/8*": [25, 33, 48, 66, 70, 73, 76, 88, 96, 115, 124, 141, 151, 162, 166, 167, 168, 175, 179, 180, 188, 220, 225, 247], "ζ = 1/4*": [49, 64, 85, 86, 90, 96, 101, 102, 109, 123, 132, 143, 147, 155, 159, 160, 161, 172, 178, 184, 191, 226, 235, 240], "ζ = 3/8*": [69, 92, 100, 102, 106, 109, 116, 119, 126, 138, 141, 145, 147, 149, 150, 152, 160, 162, 180, 190, 192, 223, 238, 243], "ζ = 1/2": [82, 93, 109, 110, 111, 113, 129, 129, 136, 139, 140, 142, 142, 144, 150, 151, 152, 169, 181, 191, 192, 219, 239, 246]}, "(ζ, ζ, 0)": {"ζ = 0": [0, 0, 0, 57, 57, 64, 64, 83, 83, 118, 122, 139, 161, 166, 169, 169, 171, 171, 180, 183, 186, 213, 220, 250], "ζ = 1/8*": [34, 34, 67, 72, 75, 85, 89, 92, 107, 113, 125, 143, 146, 160, 167, 170, 172, 174, 175, 185, 188, 220, 226, 238], "ζ = 1/4": [59, 60, 85, 95, 102, 108, 109, 121, 125, 137, 138, 138, 146, 157, 164, 169, 173, 176, 177, 186, 189, 201, 216, 224], "ζ = 3/8*": [73, 74, 89, 98, 106, 108, 113, 118, 121, 131, 139, 146, 147, 163, 170, 175, 176, 177, 179, 179, 182, 192, 195, 211], "ζ = 1/2": [75, 78, 78, 83, 102, 102, 112, 112, 122, 125, 125, 147, 148, 171, 171, 176, 176, 176, 178, 180, 180, 193, 193, 205]}, "(0, 0, ζ)": {"ζ = 0": [0, 0, 0, 57, 57, 64, 64, 83, 83, 119, 123, 139, 166, 166, 169, 169, 171, 171, 177, 183, 183, 204, 213, 264], "ζ = 1/8*": [9, 9, 19, 54, 54, 66, 66, 83, 83, 115, 122, 143, 166, 166, 169, 169, 171, 171, 175, 183, 183, 202, 216, 263], "ζ = 1/4*": [18, 18, 38, 48, 48, 69, 69, 82, 82, 104, 126, 149, 166, 166, 169, 169, 170, 171, 171, 183, 183, 199, 221, 262], "ζ = 3/8*": [26, 26, 42, 42, 56, 72, 72, 81, 81, 89, 131, 150, 166, 166, 166, 168, 168, 171, 171, 183, 183, 198, 225, 261], "ζ = 1/2": [33, 33, 35, 35, 71, 73, 73, 75, 81, 81, 134, 149, 165, 166, 166, 168, 168, 171, 171, 183, 183, 197, 227, 260]}}, "density_of_states": {"bin_width_cm-1": 20, "percent_of_modes": [0, 1, 2, 5, 11, 15, 13, 13, 18, 10, 5, 5, 2, 0]}, "mean_frequency_cm-1": 144, "mean_frequency_by_element_cm-1": {"Sr": 133, "Ca": 168, "Se": 128}, "debye_temperature_of_the_mean_frequency_K": 276, "widest_gap_cm-1": 0, "zero_point_energy_meV_per_atom": 26.8, "vibrational_free_energy_meV_per_atom": {"50 K": 26, "100 K": 22, "200 K": 1, "298 K": -31, "600 K": -173, "1000 K": -422}, "vibrational_entropy_J_per_K_mol_atoms": {"50 K": 3.5, "100 K": 12.5, "200 K": 26.8, "298 K": 36.1, "600 K": 53.1, "1000 K": 65.8}, "isochoric_heat_capacity_J_per_K_mol_atoms": {"50 K": 8.2, "100 K": 17.5, "200 K": 22.7, "298 K": 23.9, "600 K": 24.7, "1000 K": 24.8}, "isochoric_specific_heat_at_298_K_J_per_g_K": 0.365, "mean_on_site_force_constant_N_per_m": {"Sr": 103, "Ca": 72, "Se": 84}, "rms_displacement_along_one_axis_at_298_K_Å": {"Sr": 0.089, "Ca": 0.099, "Se": 0.092}, "rms_displacement_along_one_axis_at_0_K_Å": {"Sr": 0.041, "Ca": 0.053, "Se": 0.043}, "rms_displacement_by_axis_at_298_K_Å": {"Sr": {"c": 0.095, "perpendicular to c": 0.087}, "Ca": {"c": 0.096, "perpendicular to c": 0.101}, "Se": {"c": 0.092, "perpendicular to c": 0.092}}}, "ground_state": {"method": "r²SCAN+rVV10", "program": "dft", "energy_above_hull_meV_per_atom": 18, "magnetic_order": "none"}, "notes_on_the_results": {"notes": ["The zone's boundary is listed only where a wave doubles the cell. The softest mode there has 53% of its kinetic energy on Se, 35% on Sr and 12% on Ca, and moves the atoms mostly perpendicular to c.", "The spectrum has no gap wider than 6 cm⁻¹.", "The remaining notes are on the crystal's structure and ground state.", "Another structure of this formula, one from Alexandria in space group Cmmm, lies 6 meV per atom below the crystal."]}, "run_times": {"this_property": ["r²SCAN+rVV10 single point (8 atoms, 128 k-points): 21 s on 4 vCPUs (Intel Xeon).", "r²SCAN+rVV10 single point, 39 runs: from 5 s (8 atoms, 128 k-points) to 69 s (32 atoms, 32 k-points) on 16 vCPUs, summing to 13 min.", "r²SCAN DFPT permittivity and Born charges with their ground state (8 atoms, 100 k-points, further k-points of its own for the field's response): 11 s on 16 vCPUs (AMD EPYC).", "phonopy, phonon spectrum and thermal properties from given force constants (8 atoms): 2 s on 4 vCPUs (AMD EPYC).", "phonopy, phonon density of states from given force constants (8 atoms): 1 s on 4 vCPUs (Intel Xeon).", "phonopy, phonon dispersion from given force constants (8 atoms): 2 s on 4 vCPUs (AMD EPYC).", "Together these used 3.6 vCPU-hours."]}}